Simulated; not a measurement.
{"formula": "MgTaB4", "space_group": "Immm", "property": "Bader charges", "method": {"name": "r²SCAN, with Bader's analysis of the density", "program": "our DFT code", "known_error": "In our tests on over 100 crystals, our DFT code's and VASP's mean charges of an element differed by 0.01 e in the median, and by about 0.3 e at most, in perchlorates, where our DFT code's match a calculation with all the electrons."}, "notes": ["A Bader charge is not an oxidation state: in a salt it's usually smaller, and in an alloy it also counts how the atoms share the space.", "Our own script averages the atoms' charges, and gives any maximum of the density on a bond between two like atoms of a non-metal or metalloid to those atoms.", "Electrons between the atoms, as in an electride, count as an atom's unless the density has a maximum there.", "The values leave out spin–orbit coupling."], "structure": {"cell": {"a": 3.052, "b": 5.306, "c": 6.788}, "sites": [["Mg", "2a", 0, 0, 0], ["Ta", "2c", 0.5, 0.5, 0], ["B", "8l", 0, 0.3346, 0.2511]], "relaxed_in": "r²SCAN", "starting_structure": "a calculated one from the Open Quantum Materials Database"}, "values": {"mean_charges_e": {"Mg": 1.69, "Ta": 1.52, "B": -0.8}, "mean_basin_volumes_Å3": {"Mg": 4.6, "Ta": 12.3, "B": 9.5}}, "ground_state": {"method": "r²SCAN", "program": "our DFT code", "energy_above_hull_meV_per_atom": 37, "magnetic_order": "none"}, "run_times": {"this_property": ["Our DFT code, r²SCAN single point with Bader charges (6 atoms, 1,728 k-points): 14 s on 4 vCPUs (AMD EPYC)."]}}